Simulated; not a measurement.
{"material": "amorphous In₉₅Al₅ oxide", "nominal_atomic_percent": {"Al": 2.0, "In": 38.0, "O": 60.0}, "how_its_cells_were_made": "The learned potential PET-MAD-S 1.6 cooled 6 melts of about 100 atoms (starting temperature 3100 to 3600 K) at 69 to 80 K/ps, with its pressure corrected to DFT's, to 45% of their starting temperature, and then to 300 K in a few ps. VASP, in r²SCAN+rVV10 without spin, then relaxed each glass's atoms and volume at 0 K. Springs kept the hot anions from pairing. So fast a quench leaves more disorder than a real glass has, and the composition may really crystallise or unmix.", "cell": "Number 6 of 6. One cell's values scatter about the glass's.", "atoms_in_the_cell": {"Al": 2, "In": 38, "O": 60}, "structure": {"method": "A learned potential's quench, last relaxed in r²SCAN+rVV10 by our DFT code.", "cubic_cell_side_angstrom": 11.059, "positions_angstrom": {"Al": [[9.52, 8.16, 6.53], [1.93, 8.08, 6.61]], "In": [[1.05, 2.6, 1.39], [5.5, 10.53, 10.3], [0.32, 5.3, 6.82], [7.87, 5.74, 1.73], [5.5, 5.24, 10.1], [9.68, 8.14, 3.07], [1.54, 4.7, 10.21], [1.13, 6.55, 1.78], [2.86, 7.79, 10.33], [3.51, 1.75, 6.84], [4.45, 9.89, 5.07], [10.76, 10.1, 0.39], [3.35, 4.73, 7.64], [6.82, 2.57, 8.05], [4.02, 2.07, 10.14], [7.78, 7.87, 9.73], [9.12, 4.64, 10.05], [0.31, 0.02, 6.25], [7.22, 10.1, 2.09], [4.05, 4.25, 1.92], [1.85, 3.12, 4.46], [0.07, 2.22, 9.3], [4.44, 1.01, 2.61], [8.95, 10.72, 8.57], [5.14, 7.67, 1.81], [11.02, 7.55, 9.13], [5.53, 4.14, 4.87], [7.7, 5.4, 6.99], [7.49, 2.68, 2.69], [2.14, 10.27, 8.75], [6.84, 7.7, 4.72], [3.58, 6.77, 4.84], [7.07, 0.38, 5.49], [8.07, 1.88, 10.79], [10.07, 0.76, 3.13], [9.94, 4.58, 4.05], [5.48, 8.55, 7.8], [1.58, 9.63, 3.35]], "O": [[9.27, 9.98, 2.07], [2.82, 2.51, 2.68], [3.93, 8.3, 6.41], [6.19, 9.08, 0.63], [8.38, 7.35, 7.64], [3.22, 10.74, 3.63], [9.03, 2.76, 9.04], [7.16, 4.58, 8.92], [2.43, 6.21, 6.56], [4.32, 5.35, 3.61], [1.88, 8.05, 8.46], [9.48, 4.9, 6.05], [1.98, 2.49, 10.51], [0.43, 8.52, 2.05], [8.07, 3.71, 0.83], [7.49, 7.75, 2.67], [5.0, 0.73, 5.87], [7.84, 4.6, 3.51], [10.49, 5.59, 8.77], [1.6, 1.65, 5.87], [1.92, 8.01, 4.65], [7.87, 0.93, 7.28], [1.49, 9.58, 10.59], [1.99, 4.69, 1.4], [5.46, 2.84, 3.13], [6.01, 10.81, 3.59], [10.87, 2.8, 3.2], [1.41, 3.89, 8.14], [3.61, 3.61, 5.74], [9.64, 0.54, 10.4], [5.8, 5.85, 1.11], [6.28, 1.42, 9.76], [8.59, 6.45, 10.98], [9.67, 8.94, 9.85], [7.01, 9.71, 8.99], [3.14, 7.5, 1.33], [6.45, 9.36, 5.99], [9.66, 9.87, 6.83], [8.93, 7.81, 4.94], [10.96, 10.4, 4.34], [6.9, 3.49, 6.21], [0.99, 6.68, 10.76], [0.5, 0.55, 1.68], [4.92, 8.13, 3.82], [4.62, 3.21, 8.29], [0.08, 7.51, 6.79], [4.81, 3.61, 0.16], [10.83, 3.64, 10.94], [4.14, 9.24, 9.36], [7.4, 1.01, 1.45], [1.96, 9.91, 6.65], [3.5, 0.74, 8.62], [0.85, 4.87, 4.77], [4.33, 0.56, 0.6], [8.38, 1.38, 4.14], [5.94, 7.05, 9.15], [10.14, 6.12, 2.54], [6.04, 6.12, 5.81], [3.42, 5.67, 9.6], [0.29, 0.46, 8.31]]}}, "density": {"method": "The volume that VASP's r²SCAN+rVV10 gave after the learned potential's quench.", "known_error": "It was 4% from the measured density (root mean square) in 45 oxide glasses and dense films.", "g_per_cm3": 6.6}, "thermal_conductivity": {"method": "Calculated by the harmonic theory of Allen and Feldman, in r²SCAN+rVV10 without spin, by our plane-wave PAW DFT code. That relaxed the cell's atoms again at its volume, to 0.003 eV/Å, and found its force constants by perturbation theory, at 500 eV and Γ. They were interpolated to 4×4×4 wavevectors, with the long-ranged forces of the Born charges. A mode's diffusivity sums its couplings to the others by the heat flux, and we gave that sum's delta function a Gaussian's standard deviation of 1 meV, which is four spacings of the lower half of the modes. The modes have Bose–Einstein statistics, and the structure is frozen at every temperature. Anharmonicity, the long free paths of sound waves, any electrons' heat and a film's interfaces are left out.", "known_error": "It usually reads low, and it failed its check on films. For about 55 bulk oxide glasses at room temperature, it gave a median 0.8 of the measured value, and 0.65 to 1.1 for eight in ten. About a quarter of those were measured as diffusivities, which we multiplied by our own heat capacities. For 19 oxide and nitride films the median was 0.8 too, but that range was 0.5 to 1.6, and it predicted the changes between one laboratory's films no better than assuming none. In–Zn and In–Ga–Zn oxides read 0.45 to 0.75, and no oxide of Hf or Zr could be checked. Other temperatures are nearly unchecked, and the cold values can be much lower still, as Si₃N₄'s was at 100 K.", "at_300_k_w_per_m_k": 0.735, "along_x_y_and_z_at_300_k_w_per_m_k": [0.707, 0.732, 0.765], "by_temperature_w_per_m_k": {"100 K": 0.426, "150 K": 0.55, "200 K": 0.636, "250 K": 0.695, "300 K": 0.735, "400 K": 0.783, "500 K": 0.808, "600 K": 0.823}}, "dielectric_response": {"method": "Perturbation theory in r²SCAN+rVV10 by our DFT code, on a shifted 2×2×2 mesh, with the ions' part from the harmonic modes at Γ. One soft mode can dominate that part in a cell.", "known_error": "These weren't themselves checked against measurements. In 356 oxide cells both constants were a median 2% above those of a method in VASP, whose static constant erred by about 25% against measured oxides. That one was 1.6 to 1.8 times too high for five of nine films with much La or Zr, and only 0.4 to 0.6 of the four highest measured constants, those of Nb₂O₅, SrTa₂O₆, LaLuO₃ and a bismuth borate.", "electronic_dielectric_constant": 4.43, "static_dielectric_constant": 19.1, "mean_born_charges_e": {"Al": 2.95, "In": 3.22, "O": -2.14}}, "run_times": ["r²SCAN+rVV10 relaxation, perturbation theory with a field and Allen–Feldman sums in our DFT code (100 atoms): 616 s on 16 vCPUs (AMD EPYC)."]}